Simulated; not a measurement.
{"formula": "Mg3RhGa4", "space_group": "C2/m", "property": "optical response and colour of a metal", "method": {"name": "r²SCAN", "program": "dft", "known_error": "In our tests on 21 metals, its reflectance near 633 nm missed the measured one by 4 percentage points in the median, but by 19 to 28 in copper, TiN and AuAl₂, and in an earlier test by 38 in VN."}, "notes": ["The spectrum is that of independent particles, without local fields or spin–orbit coupling. The free electrons' damping isn't calculated, but taken as 0.1 eV. The transitions between bands are smeared by 0.1 eV, and their lifetimes, which would smooth peaks and dips, are left out.", "A reflectance is a flat surface's at normal incidence, and the colour is that of its mirror reflection in daylight. They and ε are means over polarisations. The film is free-standing and has that mean ε, and the sunlight is AM1.5G. The sphere is far smaller than the wavelength, and a value for a range is a mean over photon energy.", "The lowest plasmon is taken as the first energy at which ε₁ rises through zero with an ε₂ under 2, or under 5 if that zero is sharp. The strongest peak of energy loss can lie far higher. Over 8 eV ε₁ often grazes zero, so the plasmon can be many eV wide, and another zero could have counted. Its energy hasn't been tested against measurement."], "structure": {"cell": {"a": 11.964, "b": 4.343, "c": 5.675, "beta": 101.4}, "sites": [["Mg", "2a", 0, 0, 0], ["Mg", "4i", 0.298, 0, 0.1933], ["Rh", "2d", 0, 0.5, 0.5], ["Ga", "4i", 0.114, 0, 0.5188], ["Ga", "4i", 0.3456, 0, 0.7413]], "relaxed_in": "r²SCAN", "starting_structure": "a calculated one from the Alexandria database"}, "values": {"unscreened_plasma_energy_of_free_electrons_eV": 4.92, "least_unscreened_plasma_energy_over_polarisations_eV": 4.07, "polarisation_of_plasmon_and_onset": "in the direction in which the crystal conducts best", "lowest_plasmon_eV": 13.99, "interband_onset_eV": null, "reflectance_percent": {"450 nm": 60, "550 nm": 62, "633 nm": 64, "650 nm": 64}, "permittivity_at_633_nm": {"ε1": -6.6, "ε2": 23}, "interband_ε2": {"0.5 eV": 76, "0.75 eV": 68, "1 eV": 41, "1.25 eV": 31, "1.5 eV": 29, "2 eV": 23, "3 eV": 15, "5 eV": 6.1}, "plasmonic_quality_−ε1/ε2_at_633_nm": 0.28, "colour_CIELAB": {"L*": 83, "a*": 1, "b*": 2, "C*": 2}, "sunlight_absorbed_by_an_opaque_piece_percent": 33, "daylight_through_a_10_nm_film_percent": 20, "width_of_hyperbolic_range_eV": 0.0, "absorption_of_a_small_sphere_in_water_um2_per_um3": {"400 to 700 nm": 14, "700 to 1350 nm": 3.7}, "mean_interband_ε2_from_800_to_2500_nm": 47}, "ground_state": {"method": "r²SCAN", "program": "dft", "energy_above_hull_meV_per_atom": 103, "magnetic_order": "none"}, "notes_on_the_results": {"notes": ["The free electrons' plasma energy is 4.92 eV (6.1 along b, 4.4 at 46° from c and 4.1 at 34° from a). The plasmon is given for light polarised in the direction in which the crystal conducts best. With the transitions between bands, the lowest plasmon lies at 13.99 eV, where that polarisation's ε₁ rises through zero and ε₂, with the free electrons' part, is 0.30.", "For light polarised in the direction in which the crystal conducts best, the ε₂ of the transitions between bands is already over 1 at 0.3 eV, the lowest energy that is looked at, so no onset is given. A clear window, in which it stays under 1 just above the plasmon, is looked for only where the plasmon lies under 5 eV.", "At 633 nm, by axis, ε is −10 + 19i at 44° from c, −9.5 + 18i along b and 0.17 + 34i at 32° from a. Depending on the polarisation, the reflectance runs from 62 to 65%, a contrast of 4 points by the unrounded values.", "The absorption of a small sphere of it in water has no strong, clear peak between 0.5 and 5 eV, but rises to 77 μm² per μm³ by 5 eV. The sphere's plasmon needs ε₁ near −3.5 and a small ε₂.", "From 0.91 eV to 1.96 eV, ε₁ is negative for one polarisation and positive for another. But to count as hyperbolic it has to be larger in size than ε₂ in both, and no such range is 0.05 eV wide. Within that stretch it comes nearest at 1.48 eV, where ε is −20 + 22i along b and 11 + 33i at 35° from a."]}, "run_times": {"this_property": ["r²SCAN single point with independent-particle optics (8 atoms, 432 k-points, 99 bands, k·p interpolation between the k-points): 64 s on 4 vCPUs (AMD EPYC)."]}}